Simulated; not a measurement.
{"formula": "Zn2Si2SbAs3", "space_group": "C2", "property": "point defect", "of": {"defect": "C on As's site", "site": ["As", "2b", 0, 0.755, 0.5]}, "method": {"name": "DD-RSH-CAM supercell at one k-point, with the atoms held where r²SCAN left them after a search in PBEsol, and corrected for its size", "program": "VASP 6.6.1, with our DFT code for the band gap and the permittivities, and pydefect 0.10.1 for the correction", "known_error": "Four deep acceptors' levels were 0.4 to 1.2 eV deeper than measured."}, "notes": ["Charges from +1 to −1 were calculated, in a supercell of 48 atoms whose images lie 10.6 Å apart. There, at one mean-value k-point, away from Γ, VASP relaxed twelve defect structures with PBEsol, and then, with r²SCAN, the best at each charge that the defect held. A relaxation stops, often at its first step in the second functional, once it is predicted to gain under 4 meV more in the first or 8 meV in the second, and that gain is counted. One that runs out of steps may have up to 50 meV left. The size correction (after Kumagai and Oba) uses a static permittivity of 13.1 to 13.9 by axis. Of two sites it is on the one that is lowest at a charge of −1, by 0.30 eV in PBEsol. Its other charges were started only there, and on another site its levels may differ.", "Only the nearest neighbours are listed, so longer bonds may be left out.", "A shallow level's depth isn't the hybrid's own, since the model takes its mass and permittivity from the study in r²SCAN."], "caution": "Some of these results are doubtful; see the notes after them.", "structure": {"cell": {"a": 12.498, "b": 5.71, "c": 5.738, "beta": 116.67}, "sites": [["Zn", "4c", 0.1306, 0, 0.8673], ["Si", "4c", 0.1291, 0.5255, 0.3906], ["Sb", "2a", 0, 0.2702, 0], ["As", "2b", 0, 0.755, 0.5], ["As", "4c", 0.2499, 0.2658, 0.7359]], "relaxed_in": "r²SCAN", "starting_structure": "a calculated one, made by putting other elements into a structure from the Materials Project or the Crystallography Open Database and relaxing it with the learned potential PET-OMat"}, "values": {"host_band_gap_eV": 1.4, "stable_charges": [0, -1], "transition_levels": [{"charges": "0/-1", "above_valence_band_eV": 0.02, "below_conduction_band_eV": 1.38, "kind": "shallow acceptor"}]}, "ground_state": {"method": "r²SCAN", "program": "our DFT code", "energy_above_hull_meV_per_atom": 32, "magnetic_order": "none"}, "notes_on_the_results": {"notes": ["VASP then ran DD-RSH-CAM on two of the defect's structures and on the perfect cell, with the atoms held. Those are the states that were stable in r²SCAN or might become so, and the hybrid hasn't tested any other charge. The valence-band top is the perfect cell's highest level, moved by r²SCAN's step from its k-point to the true top, and the gap of 1.4 eV is DD-RSH-CAM's by our DFT code. These values leave out spin–orbit coupling, which narrows the ground state's gap by 0.09 eV. DD-RSH-CAM's share of exact exchange falls from 100% at short range to 8% at long range, which is the inverse of the crystal's electronic permittivity, and is half way between at 0.4 Å.", "As the Fermi level rises through the gap, the defect's charge goes from 0 to −1. (0/−1) is shallow: no deeper state of its hole was found, and a hydrogen-like model with a calculated band mass of 0.3 free-electron masses binds it by roughly 0.022 eV. No positive state was found to be stable in the gap.", "Counting from the valence-band top, the study from r²SCAN's energies, in HSE06's gap of 1.4 eV, has (0/−1) shallow, about 0.022 eV from the valence-band top by a hydrogen-like model.", "At a charge of −1, it has 2 Si at 1.86 Å and 2 Zn at 2.08 Å, where As had 2 Si at 2.37 Å and 2 Zn at 2.44 Å.", "In DD-RSH-CAM some of the charge is in a band at a charge of 0, so that state is left out.", "These further numbers aren't settled. A state at a charge of 0 isn't counted, since some of the charge is in a band. If it is counted, then by DD-RSH-CAM's own states, at 0 and −1, (0/−1) lies 0.02 eV above the valence-band top. The energy of so spread a hole depends on the cell. At its one k-point, the perfect crystal's highest filled level lies 0.24 eV below the valence-band top, and the hole gains up to 0.15 eV by exchange with itself.", "The remaining notes are on the crystal's structure and ground state.", "Without spin–orbit coupling, a narrow gap in r²SCAN of a compound of Sb, Te, Hg or Tl can be too wide as well as too narrow."]}, "run_times": {"this_property": ["Our DFT code, r²SCAN DFPT permittivity and Born charges with their ground state (8 atoms, 128 k-points, 432-point k-mesh for the density and further k-points of its own for the field's response): 20 min on 4 vCPUs (Intel Xeon Platinum 8488C).", "Our DFT code, RPA@r²SCAN dielectric matrix at one q-point with its ground state (8 atoms, 4 k-points, 763 empty bands, 150 eV screening cutoff): 10 s on 16 vCPUs (AMD EPYC).", "Our DFT code, DD-RSH-CAM single point (8 atoms, 75 k-points): 87 s on 16 vCPUs (AMD EPYC).", "Our DFT code, DD-RSH-CAM's screened stand-in single point with band energies (8 atoms, 75 k-points, bands at 2 k-points): 78 s on 16 vCPUs (AMD EPYC).", "Our DFT code, r²SCAN single point (8 atoms, 48 k-points): 6 s on 4 vCPUs (AMD EPYC 9R45).", "Our DFT code, HSE06 single point with band energies (8 atoms, 75 k-points, bands at 2 k-points): 1.7 min on 16 vCPUs (AMD EPYC).", "Our DFT code, r²SCAN single point with band energies (8 atoms, 5×5×5 k-mesh, bands at 4 k-points): 13 s on 4 vCPUs (Intel Xeon 6975P-C).", "Our DFT code, r²SCAN DFPT Γ-point phonons, permittivity and Born charges with their ground state (8 atoms, 128 k-points, 432-point k-mesh for the density and further k-points of its own for the field's response): 4.8 min on 16 vCPUs (AMD EPYC).", "pydefect, finite-size charge corrections, 13 runs: 2 to 4 s each on 4 vCPUs (AMD EPYC), summing to 37 s.", "Its runs, timed or not, include those on the perfect crystal, and the semilocal search for the defect's structures."]}}